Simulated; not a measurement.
{"formula": "CsPtWO6", "space_group": "Imma", "property": "electric field gradients and quadrupole couplings", "method": {"name": "r²SCAN", "program": "dft", "known_error": "In our tests on 74 crystals, none a known magnet or with a U, 83 quadrupole couplings lay typically 10% from the measured ones, but small ones can be far off, and in four salts with nearly degenerate d orbitals Fe's Mössbauer splittings were mostly 1.6 to 3 times too large."}, "notes": ["The gradients are for atoms at rest. Vzz is the tensor's principal value of largest size. A coupling is the size of eQVzz/h, for the isotope's tabulated quadrupole moment Q (Stone, IAEA, INDC(NDS)-0833, 2021). A site's number counts its element's sites in the structure's order.", "Spin–orbit coupling is left out, which can move the gradients at and beside Pt and W. In our tests it moved some heavy elements' by next to nothing, and Bi's in Bi₂Se₃ by over half.", "We haven't compared a gradient at W with measurement, so the known error doesn't cover it.", "The remaining notes are on the crystal's structure and ground state.", "Without a U, r²SCAN can turn an insulating oxide or halide with moments into a metal.", "r²SCAN can give a metal moments that are too large, or that the real one lacks, and can choose the wrong order."], "caution": "Some of these results are doubtful; see the notes after them.", "values": {"sites": {"Cs": {"Vzz_1e21_V_per_m2": -0.77, "asymmetry": 0.85, "isotope": "133Cs", "quadrupole_coupling_size_MHz": 0.064, "highest_NQR_line_MHz": 0.013}, "Pt": {"Vzz_1e21_V_per_m2": null}, "W": {"Vzz_1e21_V_per_m2": 16.7, "asymmetry": 0.82}, "O1": {"Vzz_1e21_V_per_m2": 10.3, "asymmetry": 0.42, "isotope": "17O", "quadrupole_coupling_size_MHz": 6.35, "highest_NQR_line_MHz": 1.84}, "O2": {"Vzz_1e21_V_per_m2": 3.4, "asymmetry": 0.16, "Vzz_axis": "along b", "isotope": "17O", "quadrupole_coupling_size_MHz": 2.1, "highest_NQR_line_MHz": 0.628}, "O3": {"Vzz_1e21_V_per_m2": 11.2, "asymmetry": 0.2, "Vzz_axis": "towards a neighbouring Pt", "isotope": "17O", "quadrupole_coupling_size_MHz": 6.91, "highest_NQR_line_MHz": 2.06}}}, "structure": {"cell": {"a": 7.116, "b": 7.317, "c": 10.307}, "sites": [["Cs", "4e", 0, 0.25, 0.6273], ["Pt", "4c", 0.25, 0.25, 0.25], ["W", "4a", 0, 0, 0], ["O", "4e", 0, 0.25, 0.3239], ["O", "4e", 0, 0.25, 0.9395], ["O", "16j", 0.1897, 0.0599, 0.1213]], "relaxed_in": "r²SCAN", "starting_structure": "a calculated one from the Alexandria database"}, "ground_state": {"method": "r²SCAN", "program": "dft", "energy_above_hull_meV_per_atom": 62, "magnetic_order": "ferromagnetic"}, "notes_on_the_results": {"notes": ["In 10²¹ V/m², Vzz comes out as +14.8 (asymmetry 0.64) at Pt. That isn't given as a value, since it's what is left of large parts that cancel, on which our codes have disagreed.", "By Löwdin's projections, O1's p orbital along the axis of Vzz holds 1.45 electrons, and the two across it 1.65 each on average; O2's p orbital along the axis of Vzz holds 1.58 electrons, and the two across it 1.66 each on average; O3's p orbital along the axis of Vzz holds 1.47 electrons, and the two across it 1.71 each on average. These counts move charge from anions to cations, so they compare only between sites with like neighbours, and to about 0.03 electron. In our tests such counts followed large changes of a gradient, but not always those of about 10%.", "At Cs and W, a coarser mesh of k-points may change the gradient by up to a quarter, or by 0.04 × 10²¹ V/m² where it is small.", "The gradients are those of the magnetic state, whose order, uneven filling of the orbitals or slight distortion can give a site a gradient or an asymmetry that the structure's symmetry forbids. Where it makes a site's atoms differ, the largest is given. Vzz runs from −9.6 to +10.3 at O1, from +2.69 to +3.40 at O2, from +10.5 to +11.2 at O3, from −0.77 to +0.76 at Cs, from +13.1 to +14.8 at Pt and from −13.2 to +16.7 at W. An NQR line leaves out the hyperfine field of that order, which would split it.", "Where the asymmetry is near 1, Vzz's sign and axis say little.", "The remaining notes are on the crystal's structure and ground state.", "In its magnetic order, a distortion shifts atoms by up to 0.02 Å, which is averaged out in the structure that is given.", "Spin–orbit coupling takes the ground state's largest spin moment from 0.30 to 0.13 μB."]}, "run_times": {"this_property": ["r²SCAN single point with electric field gradients, 2 runs (36 atoms, spin-polarised): 4.6 min (96 k-points) and 8.7 min (192 k-points) on 16 vCPUs (Intel Xeon).", "r²SCAN single point (36 atoms, 192 k-points, spin-polarised): 9.3 min on 16 vCPUs (Intel Xeon).", "Together these used 6.0 vCPU-hours."]}}